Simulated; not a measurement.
{"formula": "Au6ZnAl2", "space_group": "Fmmm", "property": "Bader charges", "method": {"name": "r²SCAN, with Bader's analysis of the density", "program": "our DFT code", "known_error": "In our tests on over 100 crystals, our DFT code's and VASP's mean charges of an element differed by 0.01 e in the median, and by about 0.3 e at most, in perchlorates, where our DFT code's match a calculation with all the electrons."}, "notes": ["Sites are numbered by element in the order of the structure's list, and are given only where an element's atoms differ by 0.05 e or more.", "A Bader charge is not an oxidation state: in a salt it's usually smaller, and in an alloy it also counts how the atoms share the space.", "Our own script averages the atoms' charges, and gives any maximum of the density on a bond between two like atoms of a non-metal or metalloid to those atoms.", "Electrons between the atoms, as in an electride, count as an atom's unless the density has a maximum there.", "The values leave out spin–orbit coupling."], "caution": "The crystal's structure or ground state is in some doubt; see the notes after the results.", "structure": {"cell": {"a": 4.239, "b": 10.958, "c": 12.729}, "sites": [["Au", "8h", 0, 0.3452, 0], ["Au", "16m", 0, 0.1498, 0.1687], ["Zn", "4a", 0, 0, 0], ["Al", "8i", 0, 0, 0.3368]], "relaxed_in": "r²SCAN", "starting_structure": "a calculated one from the Alexandria database"}, "values": {"mean_charges_e": {"Au": -0.77, "Zn": 0.64, "Al": 2.0}, "charges_of_unlike_sites_e": {"Au1": -0.68, "Au2": -0.82}, "mean_basin_volumes_Å3": {"Au": 20.8, "Zn": 10.9, "Al": 6.0}}, "ground_state": {"method": "r²SCAN", "program": "our DFT code", "energy_above_hull_meV_per_atom": 27, "magnetic_order": "none"}, "notes_on_the_results": {"notes": ["The remaining notes are on the crystal's structure and ground state.", "The crystal's relaxation began in space group P-1 with 9 atoms in the primitive cell, and ended within 0.03 Å of the higher symmetry of space group Fmmm.", "Started from a learned potential's guess instead, DFT relaxes the crystal into another form, with space group P-1 and 16.48 Å³ per atom, which is 14 meV per atom lower, and which the energy above the hull doesn't count."]}, "run_times": {"this_property": ["Our DFT code, r²SCAN single point with Bader charges (9 atoms, 660 k-points): 22 s on 16 vCPUs (AMD EPYC)."]}}